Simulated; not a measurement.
{"formula": "CaNbF6", "space_group": "C2/m", "property": "a calculation that gave no result", "of": {"calculation": "the vibrations' shifts with pressure"}, "method": {"name": "the vibrations' shifts with pressure, for the crystal as relaxed in r²SCAN", "program": "dft"}, "notes": ["The remaining notes are on the crystal's structure and ground state.", "r²SCAN can choose the wrong magnetic order, or give one to a crystal that really has none."], "caution": "The crystal's structure or ground state is in some doubt; see the notes after the results.", "structure": {"cell": {"a": 10.017, "b": 6.092, "c": 5.872, "beta": 122.55}, "sites": [["Ca", "2a", 0, 0, 0], ["Nb", "2d", 0, 0.5, 0.5], ["F", "4i", 0.2665, 0, 0.2531], ["F", "8j", 0.0006, 0.2624, 0.7312]], "relaxed_in": "r²SCAN", "starting_structure": "a calculated one, made by putting other elements into a structure from the Materials Project or the Crystallography Open Database and relaxing it with the learned potential PET-OMat"}, "ground_state": {"method": "r²SCAN", "program": "dft", "energy_above_hull_meV_per_atom": 28, "magnetic_order": "ferromagnetic", "kind_of_order_is_decided_in_this_method": false}, "notes_on_the_results": {"notes": ["No shifts with pressure are given, since the structure rearranges, with atoms moving by up to 0.25 Å.", "The remaining notes are on the crystal's structure and ground state.", "The crystal's structure is within 0.1 Å of space group R-3m.", "The crystal's relaxation began in space group Fm-3m with 8 atoms in the primitive cell, and didn't keep that symmetry.", "The magnetic order is undecided, since the lowest states are too close to rank with confidence.", "The gap depends on the order: in r²SCAN and on the same k-points, another state, with opposed spins and no net moment, has a gap that is 0.07 eV wider.", "Without a U, the gap in r²SCAN of a compound with moments on an open d shell can be several times too narrow."]}, "run_times": {"this_calculation": ["r²SCAN relaxation in a fixed cell, 9 runs (32 atoms, 72 k-points, spin-polarised): from 34 s (1 step) to 2.0 min (4 steps) on 16 vCPUs (AMD EPYC), summing to 12 min."]}}